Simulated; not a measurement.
{"formula": "RbHg3F9", "space_group": "P6/mmm", "property": "electric field gradients and quadrupole couplings", "method": {"name": "r²SCAN", "program": "dft", "known_error": "These runs use's own PAW data, which differ from the ground state's."}, "notes": ["The gradients are for atoms at rest. Vzz is the tensor's principal value of largest size. A coupling is the size of eQVzz/h, for the isotope's tabulated quadrupole moment Q (Stone, IAEA, INDC(NDS)-0833, 2021). A site's number counts its element's sites in the structure's order.", "Spin–orbit coupling is left out, which can move the gradients at and beside Hg. In our tests it moved some heavy elements' by next to nothing, and Bi's in Bi₂Se₃ by over half.", "We haven't compared a gradient at Hg with measurement, so the known error doesn't cover it."], "caution": "Some of these results are doubtful; see the notes after them.", "values": {"sites": {"Rb": {"Vzz_1e21_V_per_m2": 1.36, "asymmetry": 0.0, "isotope": "87Rb", "quadrupole_coupling_size_MHz": 4.4, "highest_NQR_line_MHz": 2.2}, "Hg": {"Vzz_1e21_V_per_m2": -6.79, "asymmetry": 0.78, "Vzz_axis": "at right angles to c", "isotope": "201Hg", "quadrupole_coupling_size_MHz": 63.5, "highest_NQR_line_MHz": 34.8}, "F1": {"Vzz_1e21_V_per_m2": 23.6, "asymmetry": 0.01}, "F2": {"Vzz_1e21_V_per_m2": 16.7, "asymmetry": 0.26}}}, "structure": {"cell": {"a": 8.181, "c": 4.285}, "sites": [["Rb", "1a", 0, 0, 0], ["Hg", "3g", 0.5, 0, 0.5], ["F", "3f", 0.5, 0, 0], ["F", "6m", 0.1936, 0.3872, 0.5]], "relaxed_in": "r²SCAN", "starting_structure": "a calculated one from the Alexandria database"}, "ground_state": {"method": "r²SCAN", "program": "dft", "energy_above_hull_meV_per_atom": 62, "magnetic_order": "none"}, "notes_on_the_results": {"notes": ["At Hg, a coarser mesh of k-points changes the gradient by 17%.", "At Rb, F1 and F2, a coarser mesh of k-points may change the gradient by up to a quarter, or by 0.04 × 10²¹ V/m² where it is small.", "The remaining notes are on the crystal's structure and ground state.", "By the formula's charges, there are holes on its Hg or its anions, which r²SCAN may spread too far. So the real crystal may have moments or a gap, as most other salts with such holes do in our calculations."]}, "run_times": {"this_property": ["r²SCAN single point with electric field gradients (13 atoms, 960 k-points): 53 s on 4 vCPUs (Intel Xeon).", "r²SCAN single point with electric field gradients on a coarser k-mesh as a check (13 atoms, 432 k-points): 23 s on 4 vCPUs (Intel Xeon).", "Together these used 5.1 vCPU-minutes."]}}